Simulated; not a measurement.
{"formula": "EuF2", "space_group": "Fm-3m", "property": "the optical frequencies, with the atoms that move in each", "method": {"name": "lattice dynamics at Γ, starting from the crystal as relaxed in r²SCANh", "program": "our DFT code", "run_in": "r²SCANh", "as_run": ["Our DFT code calculated the vibrations at Γ from displacements in r²SCANh, for the relaxed crystal, in its magnetic order."], "in_general": "The harmonic frequencies at the zone centre of the primitive cell are calculated in the ground state's own method and magnetic order, for a metal or an insulator. They leave out the longitudinal shift, anharmonicity and the rest of the zone, so they can't show that a crystal is stable. Against 15 or more crystals' measurements, r²SCAN's and HSE06's highest frequency was typically 2 or 3% off, more if soft. Our DFT code gives the force constants, or VASP the forces on displaced atoms, from which our own scripts take them. The scripts impose the crystal's symmetry and the acoustic sum rule, and find the modes."}, "structure": {"cell": {"a": 5.813}, "sites": [["Eu", "4a", 0, 0, 0], ["F", "8c", 0.25, 0.25, 0.25]], "relaxed_in": "r²SCANh", "starting_structure": "a measured one from the Crystallography Open Database"}, "values": {"lowest_optical_vibration_at_Γ_in_cm⁻¹": 191, "highest_vibration_at_Γ_without_the_longitudinal_shift_in_cm⁻¹": 288}, "notes_on_the_results": {"notes": ["Our DFT code calculated the vibrations at Γ from displacements in r²SCANh, for the relaxed crystal, in its magnetic order.", "Optical vibrations at Γ in cm⁻¹, each with the element that has the largest share of its kinetic energy: 191 (×3, 80% F), 288 (×3, 100% F). In a polar crystal these are the transverse frequencies.", "Each element's frequency in cm⁻¹, if one of its atoms moved in every primitive cell, all in step, with the other atoms held, as a root mean square over sites and directions: Eu 86 and F 237. The root mean square of all the frequencies at Γ, with the three acoustic ones as zero, is 200 cm⁻¹."]}, "run_times": {"this_calculation": ["Our DFT code, r²SCANh finite-difference Γ-point phonons with their ground state (3 atoms, 9×9×9 k-mesh, spin-polarised): 90 s on 32 vCPUs (Intel Xeon)."]}}